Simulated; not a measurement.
{"formula": "Cs2NaBiCl6", "space_group": "Fm-3m", "property": "the gap in a hybrid whose exact exchange follows the crystal's screening at every distance", "method": {"name": "a range-separated dielectric-dependent hybrid, starting from the crystal as relaxed in r²SCAN+rVV10", "program": "dft", "run_in": "DD-RSH-CAM with spin–orbit coupling", "in_general": "DD-RSH-CAM (Chen et al., 2018, Phys. Rev. Materials 2, 073803) has full exact exchange at short range, and at long range a share 1/ε∞, by r²SCAN. Elements beyond Ni bring spin–orbit coupling, except beside some lanthanides. Zero-point motion is omitted. On 37 semiconductors without O or Cu, at measured cells, its mean error was 0.16 eV, and plain HSE06's 0.22. Many oxides' gaps are 0.5 to 1 eV too wide. The DFT code gives the permittivity, the screening and the levels. Our own scripts fit the range, and find the band edges, taking levels between the k-mesh's points from a like hybrid of shorter range."}, "notes": ["The share at long range is the inverse of the electronic permittivity, which by perturbation theory in r²SCAN is 2.97."], "values": {"band_gap_by_DD-RSH-CAM_in_eV": 5.3, "excess_of_the_least_direct_gap_over_the_band_gap_by_DD-RSH-CAM_in_eV": 0.34, "electronic_permittivity_by_r²SCAN": 2.97, "inverse_range_of_the_screening_in_Å⁻¹": 1.22}, "structure": {"cell": {"a": 10.767}, "sites": [["Cs", "8c", 0.25, 0.25, 0.25], ["Na", "4a", 0, 0, 0], ["Bi", "4b", 0.5, 0.5, 0.5], ["Cl", "24e", 0.2502, 0, 0]], "relaxed_in": "r²SCAN+rVV10", "starting_structure": "a measured one from the Crystallography Open Database"}, "notes_on_the_results": {"notes": ["The DFT code calculated the crystal as relaxed in r²SCAN+rVV10, with no atom moved, and made its orbitals self-consistent in the dielectric-dependent hybrid DD-RSH-CAM. Here its share of exact exchange falls from 100% at short range to 33.7% at long range, and the rest is PBE's. The share is half way down when two electrons are 0.39 Å apart.", "The inverse range, μ = 1.22 Å⁻¹, is fitted to the screening, as calculated at 1290 wavevectors in the random-phase approximation on r²SCAN's bands.", "Band gap in DD-RSH-CAM, with spin–orbit coupling: 5.30 eV, indirect, from W to Γ. The least direct gap is 5.64 eV, at L. Without the coupling the band gap is 6.24 eV."]}, "run_times": {"this_calculation": ["r²SCAN DFPT permittivity and Born charges with their ground state (10 atoms, 3×3×3 k-mesh, further k-points of its own for the field's response): 26 s on 4 vCPUs (AMD EPYC).", "RPA@r²SCAN dielectric matrix at one q-point with its ground state (10 atoms, 1 k-point, 1,302 empty bands, 150 eV screening cutoff): 22 s on 16 vCPUs (Intel Xeon).", "DD-RSH-CAM single point (10 atoms, 16 k-points): 16 s on 16 vCPUs (AMD EPYC).", "DD-RSH-CAM's screened stand-in single point with band energies (10 atoms, 16 k-points, bands at 2 k-points): 29 s on 16 vCPUs (AMD EPYC).", "r²SCAN+SOC single point with band energies (10 atoms, 3×3×3 k-mesh, with a search for the band edges over many further k-points): 8 s on 16 vCPUs (AMD EPYC).", "DD-RSH-CAM+SOC single point (10 atoms, 16 k-points): 62 s on 16 vCPUs (AMD EPYC).", "DD-RSH-CAM's screened stand-in+SOC single point with band energies (10 atoms, 16 k-points, bands at 2 k-points): 2.1 min on 16 vCPUs (AMD EPYC).", "Together these used 72 vCPU-minutes."]}}